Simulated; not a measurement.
{"formula": "MgZnO2", "space_group": "P3m1", "property": "band gap", "method": {"name": "HSE06, without phonons or spin–orbit coupling, but for the values that name the coupling", "program": "dft", "known_error": "In our tests on 31 oxides and halides of Zn, Cd, Ga, In, Ge, Sn or Sb, HSE06's gap was nearly always narrower than the measured one, by 0.55 eV on average."}, "caution": "The crystal's structure or ground state is in some doubt; see the notes after the results.", "structure": {"cell": {"a": 3.092, "c": 5.162}, "sites": [["Mg", "1a", 0, 0, 0], ["Zn", "1b", "1/3", "2/3", 0.4734], ["O", "1b", "1/3", "2/3", 0.834], ["O", "1c", "2/3", "1/3", 0.2823]], "relaxed_in": "r²SCAN", "starting_structure": "a calculated one from the Alexandria database"}, "values": {"band_gap_eV": 3.59, "gap_type": "direct", "valence_top_at": "Γ", "conduction_bottom_at": "Γ", "least_direct_gap_eV": 3.59, "band_gap_with_spin_orbit_eV": 3.58}, "measured": ["Measured on MgZnO2 (alloy, P63mc): band gap 4.5 eV (film)."], "ground_state": {"method": "r²SCAN", "program": "dft", "energy_above_hull_meV_per_atom": 89, "band_gap_eV": 2.49, "magnetic_order": "none"}, "notes_on_the_results": {"notes": ["The gap with spin–orbit coupling is HSE06's, less the 0.01 eV that the coupling takes from the gap in r²SCAN on this structure.", "The remaining notes are on the crystal's structure and ground state.", "Another structure of this formula, one from the Materials Project in space group R-3m, lies 39 meV per atom below the crystal."]}, "run_times": {"this_property": ["HSE06 single point with band energies (4 atoms, 243 k-points, bands at 2 k-points): 11 s on 16 vCPUs (AMD EPYC).", "r²SCAN+SOC single point with band energies (4 atoms, 243 k-points, with a search for the band edges over many further k-points): 10 s on 4 vCPUs (AMD EPYC).", "Together these used 3.6 vCPU-minutes.", "Of these, the runs added for a study of the band edges with spin–orbit coupling (methods run: r²SCAN+SOC) used 40 vCPU-seconds.", "A calculation may also rest on runs that weren't added for it."]}}